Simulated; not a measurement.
{"step": "Al(N(CH3)2)* → Al* + N(CH3)2*", "covered_by": "Cl*, 7 in the cell, or 7.5 a nm²", "face": "NiAl(110)", "about": "Part of a network of reactions for the thermal atomic layer deposition of NiAl on itself. The slab was cut from the crystal at rev-vdW-DF2's lattice (a = 2.881 Å), and is 6.2 Å thick, with its lowest 50% of atoms held and Al and Ni outermost. In rev-vdW-DF2 it had the lowest surface energy of 8 endings of 5 low-index faces that aren't polar, each in its smallest cell, at chemical potentials midway between those of the film's equilibria with its two neighbouring solids. In rev-vdW-DF2's tests of this slab with Cl, CO and an adatom, a finer k-mesh than the energies' moved an energy of adsorption by up to 0.02 eV (1.2%), a wider cell (where the site was the same) by 0.01 eV (1.1%), and more held layers by 0.04 eV (2.9%), where the percentages are of those energies' mean size.", "method": "Plane-wave PAW DFT in our DFT code. rev-vdW-DF2 made the structures and vibrations, from starts that learned potentials proposed, and r²SCAN+rVV10, optB88-vdW and RPBE are single points on those structures. optB88-vdW is close kin to rev-vdW-DF2, so their agreement shows little. RPBE has no dispersion, so it binds large fragments too weakly, to the slab and to each other. A star marks what is adsorbed. Energies are electronic, with no zero-point energy unless they say so. PET-MAD ran with D3 dispersion. The slab is Al32Ni32, with its lowest 32 atoms held, in a cell of 0.94 nm² by 25 Å, with a dipole correction. Its k-mesh is 2×2 shifted for structures and 3×3 for energies, which are extrapolated from a Gaussian smearing of 0.2 eV. Each energy had a search for lower electronic states. rev-vdW-DF2's also tested for a magnet, and the other methods have spin only where it found one. In a bond or a structure the slab's atoms are marked (s) and the layer's (l), and z is from the slab's highest atom under the layer alone. Atoms count as bonded within 1.22 times the sum of their covalent radii plus 0.1 Å, and hollows of different stacking aren't told apart. Wavenumbers are with the slab held still, so by the reduced mass the stretch of a bond to one of its atoms is too low, by up to about half where that atom is much the lighter. The layer is held still too, so the stretch of a heavy atom's bond to one of its light atoms can be several times too low. The layer's copies are spectators, and whatever the equation names is added to them. Every structure has that same count, which stay whole on the slab but are arranged anew, and its energy is taken against the layer alone, as its own search arranged it, which needn't be the lowest way. What is added can squeeze the spectators into the rest of a small cell, which can cost more than on a wide face at this coverage. Only a metal atom that is added, bare or in a complex, may bond to spectators, and not if one of its ligands is their like. Any other bond to one counts as another species, and so as another step. Whether such a layer would form, or last at a process's temperature, isn't tested here. Each reactant and product is at its lowest found, in a cell of its own with the whole layer.", "the_layer_alone_in_rev-vdW-DF2": {"copies_by_their_bonds": {"Cl to 2 Al and 1 Ni": 7}}, "search": "The learned potential PET-MAD began 36 scans and 80 guesses with the bonds half made, tried tops in 64 further arrangements of the spectators, and refined the lowest.", "known_errors": ["Against 15 barriers of small molecules on Ru, Rh, Ir and NiAl, derived from measurements (three are those of functionals that match molecular beams, one of them RPBE), the mean absolute error was 0.41 eV (46% of the mean size) in rev-vdW-DF2, 0.50 (55%) in r²SCAN+rVV10, 0.35 (39%) in optB88-vdW and 0.16 (18%) in RPBE. On average rev-vdW-DF2 put the 7 from the gas 0.56 eV (77%) too low, the 5 splittings on the surface 0.29 eV (31%) too low and the 3 recombinations 0.28 eV (22%) too high. In rev-vdW-DF2, 29 differences between them of over 0.2 eV (0.87 on average) were 58% off, and 86% had the right sign. So rev-vdW-DF2 missed our pass mark (0.2 eV and 25%, with differences under 50% off and 85% right in sign). RPBE met it. Trends between faces are barely tested. No measured case had a halogen, a precursor or a large ligand, or was on Mo or a silicide.", "In all 26 whole reactions that were checked against tabulated enthalpies (of metal halides, carbonyls and RuO₄), all four methods put the way from the gaseous precursor to the film too far uphill, by a mean 1.6 to 1.9 eV a molecule (47% to 57% of the mean size). Their spread doesn't show this error, and how it's shared among the steps is unknown.", "That check is of clean faces. Among spectators only two values were checked, water's binding among O on Ru and CO's barrier to burning among O on Rh (with 0.44 of a layer, against the measured 0.5), and the mean absolute error was 0.18 eV (20% of the mean size) in rev-vdW-DF2, 0.33 (37%) in r²SCAN+rVV10, 0.18 (21%) in optB88-vdW and 0.27 (30%) in RPBE. These are too few for a pass.", "A lower arrangement may exist. A fragment that is no step's reactant has seldom had such a start.", "Of 161 random states and tops on covered faces, a search twice as long from another seed found one lower by over 0.1 eV for 29 (18%), by 1.12 eV at most, and only a higher one for 25. It found one for 1 of the 2 that had none.", "In 14 random cases with no spin in the narrower cells, VASP's r²SCAN+rVV10 gave the saddles' heights over their two ends within 0.008 eV of this program's on average (1.0% of their mean size), and 0.04 eV at worst."], "outcome": "Its barrier is unknown, which doesn't show that the step is slow. The search with the potential found no path from these reactants to these products. That may mean that the layer leaves it no room or reacts with it, or only that the search failed.", "run_times": ["a search for a fragment's layers with the learned potential PET-MAD (80 atoms): 1,263 s on 16 vCPUs (AMD EPYC).", "anneals by molecular dynamics, and relaxations with a learned potential, and not DFT (71 atoms): 109 s on one shared H100.", "relaxations with a learned potential, and not DFT (71 atoms): 2 s on one shared H100.", "rev-vdW-DF2 relaxation of a slab in our DFT code, 4 runs (71 atoms): 41 to 51 s each on 16 vCPUs (AMD EPYC).", "rev-vdW-DF2 single point on a slab in our DFT code, with a search for lower electronic states (71 atoms): 230 s on 16 vCPUs (AMD EPYC).", "a search for a fragment's poses with the learned potential PET-MAD (74 atoms): 457 s on 16 vCPUs (AMD EPYC).", "a search for a step's saddles with the learned potential PET-MAD, 2 runs (74 to 81 atoms): 734 to 931 s each on 16 vCPUs (AMD EPYC).", "a search for a fragment's poses among spectators with the learned potential PET-MAD (81 atoms): 324 s on 16 vCPUs (AMD EPYC)."]}